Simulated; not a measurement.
{"formula": "Sr2FeO4", "space_group": "I4/mmm", "property": "Bader charges", "method": {"name": "r²SCAN+U (U = 2.5 eV on Fe), with Bader's analysis of the density", "program": "our DFT code", "known_error": "In our tests on over 100 crystals, our DFT code's and VASP's mean charges of an element differed by 0.01 e in the median, and by about 0.3 e at most, in perchlorates, where our DFT code's match a calculation with all the electrons."}, "notes": ["Sites are numbered by element in the order of the structure's list, and are given only where an element's atoms differ by 0.05 e or more.", "A Bader charge is not an oxidation state: in a salt it's usually smaller, and in an alloy it also counts how the atoms share the space.", "Our own script averages the atoms' charges, and gives any maximum of the density on a bond between two like atoms of a non-metal or metalloid to those atoms.", "Electrons between the atoms, as in an electride, count as an atom's unless the density has a maximum there.", "The remaining notes are on the crystal's structure and ground state.", "r²SCAN+U can choose the wrong magnetic order, or give one to a crystal that really has none."], "caution": "The crystal's structure or ground state is in some doubt; see the notes after the results.", "values": {"mean_charges_e": {"Sr": 1.59, "Fe": 1.94, "O": -1.28}, "charges_of_unlike_sites_e": {"O1": -1.24, "O2": -1.32}, "mean_basin_volumes_Å3": {"Sr": 16.1, "Fe": 6.7, "O": 13.4}}, "structure": {"cell": {"a": 3.855, "c": 12.431}, "sites": [["Sr", "4e", 0, 0, 0.3571], ["Fe", "2a", 0, 0, 0], ["O", "4c", 0, 0.5, 0], ["O", "4e", 0, 0, 0.1569]], "relaxed_in": "r²SCAN+U (U = 2.5 eV on Fe)", "starting_structure": "a calculated one from the Materials Project"}, "ground_state": {"method": "r²SCAN+U", "program": "our DFT code", "energy_above_hull_meV_per_atom": 0, "magnetic_order": "ferromagnetic", "kind_of_order_is_decided_in_this_method": false}, "notes_on_the_results": {"notes": ["The remaining notes are on the crystal's structure and ground state.", "The magnetic order is undecided, since the lowest states are too close to rank with confidence.", "The Fe ions lie on a symmetry axis and, by a rough count from the net moment, may have their d level partly filled, and no run started from a Jahn–Teller distortion that alternates from ion to ion. So r²SCAN+U could have missed a gap that needs such a distortion, or an order of the orbitals or charges.", "The crystal comes out as a metal with its U, which suits insulators: a U favours moments, and an order of charges or orbitals that would open a gap can be missed."]}, "run_times": {"this_property": ["Our DFT code, r²SCAN+U single point with Bader charges (7 atoms, 1,600 k-points, spin-polarised): 11 s on 16 vCPUs (AMD EPYC)."]}}